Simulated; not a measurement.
{"stack_from_the_bottom_up": "IrAl(110) | 4 atomic planes of Ru(0001) | IrAl(110)", "subject": "The electrical resistance and the adhesion of a thin crystalline layer between two conductors, as at the floor of a via in a chip's wiring.", "series": ["Conductors on both sides of 4 atomic planes of Ru(0001) (what changes is the conductor, and with it the match of the lattices)", "Liners between two crystals of IrAl(110) (what changes is the liner, which is one sheet, a film of about 1 nm, or a few such films)"], "method": {"structure": "Plane-wave PAW r²SCAN in our DFT code, at 0 K, with a smooth cutoff centred on 570 eV and no spin–orbit coupling. The slab has 140 atoms and 63 Å², with vacuum beyond it and a dipole correction. Its crystals share one plane lattice, at which each bulk was relaxed along the normal. Each lead's outer planes keep that bulk's spacing, and the upper ones move as one block. The rest was relaxed with 14 k-points in the plane and 0.2 eV of Gaussian smearing, without spin.", "search": "The learned potentials PET-MAD-XS and PET-MAD proposed forms, in 360 relaxations and short anneals. Those varied each crystal's translation and twin, and the number of each lead's atoms at its face (by whole formula units), which come from or go to its bulk. 2 of 2 independent searches ended within 0.01 J/m² of PET-MAD's lowest. r²SCAN relaxed 3 forms, and the lowest that kept both leads' crystals whole is given, whose start PET-MAD had put 0.01 J/m² over its own. The faces, their terminations and orientation, and the repeat were chosen, and not searched. The interfaces were kept sharp, so mixing and reaction weren't tried.", "resistance": "Landauer transmission at zero bias between two semi-infinite perfect crystals, from plane-wave PAW DFT in our DFT code, in r²SCAN, PBEsol, LAK (the meta-GGA of Lebeda, Aschebrock and Kümmel) and PBEsol+SOC (with spin–orbit coupling), all on one structure. The junction's potential comes from a slab of 240 atoms, with about 15 Å or more of each crystal, k-points that span 38 Å or more, a Gaussian smearing of 0.1 eV and no search for lower electronic states. Each crystal's potential comes from a bulk run of its own. The plane waves fade out smoothly around 570 eV in r²SCAN, 360 eV in PBEsol, 570 eV in LAK and 360 eV in PBEsol+SOC. The conductance per area, G, is averaged over the electrons' energies at 300 K, with the atoms at rest, and is summed over 1,450 inequivalent k-points in r²SCAN, which the program refined. With G₁ and G₂ the perfect crystals' ballistic conductances, the specific resistance is 1/G − (1/G₁ + 1/G₂)/2, a formula that takes the arriving electrons' directions to be randomised. 1 fΩ m² is 10⁻¹⁵ Ω m².", "adhesion": "The work of adhesion parts two materials. A bare lead is left with a perfect, pure face, for which any atoms come from or go to its bulk, and a film stays on its other side. The stack has the same layers from both ends, so only its upper side was parted. Each half keeps the stack's plane lattice, and was shaken and relaxed by r²SCAN, with no search for reconstructions. The energies are single points with 28 k-points and 0.15 eV of smearing, extrapolated to none, each with a search for lower electronic states, which tries other magnetic orders in r²SCAN only. PBEsol and RPBE use r²SCAN's structures, scaled evenly to their own mean volume of the two leads."}, "checks_and_errors": {"resistance": "This method missed its lab check. On sharp joins of 27 pairs of elemental metals, the main method differed from the resistances measured in cold, mostly sputtered multilayers by a factor of 1.8 on average, with 16 too high, and several off by over threefold. A magnet counted by a quarter of the sum of its two spins' resistances. Without the 4 pairs that mix most in those samples the mean factor was 1.6. Where two pairs' measurements differ by over 75%, it ordered them rightly 83% of the time. Through a layer of h-BN it was many orders of magnitude under the one measurement, whose transferred sheet may not have been in clean contact. We found no usable measurement for a conducting liner, a residue or a compound's join. As a second code, SIESTA with TBtrans repeated 88 of our smaller junctions in PBEsol, on the same structures and by the same formula. Of those, 53 had a liner or residue, and 81 were drawn at random. It gave no result on 2 more. It hadn't finished 2 more. Our DFT code's whole resistance differed from SIESTA's by a median 1.9%, and by at most 17%.", "adhesion": "Works of adhesion missed our lab check, on 12 similar pairs, nearly all with Cu. Clean cells at 0 K differed from the measurements, most of which were made hot, by 99% of their size on average (10 too high).", "our_tests_of_these_stacks": "In 12 stacks, longer leads with refined k-points moved the resistance by under 4%, but by 9% through graphene. In eight, denser k-points moved the work by under 1%. Relaxing 4 Å more of each lead moved the work by up to 3%, and the resistance by up to 4% in six joins and by 5, 9 and 21% through three crystalline films. In 11 such stacks drawn at random, a search of twice the effort from another seed found a form over 0.01 J/m² lower once, by 0.08 J/m². The match matters more: Mo(001) | TiN(001) | Mo(001) had about three times the resistance and twice the adhesion with Mo[100] along TiN[110], atom for atom, as with their cube axes aligned, at 8:9 cells. ", "limits": "The film has no vacancies or grain boundaries, and its atoms are at rest, so it lacks a real film's own resistivity, and its resistance needn't rise with its thickness. A real liner is often amorphous, off its formula or oxidised. A small repeat has no widely spaced misfit dislocations, and fixes the crystals' orientation and strain."}, "layers_in_r²SCAN": {"lower IrAl": {"crystal": "CsCl type", "surface_cells": 5, "principal_strains_in_the_plane_percent": [1.6, -1.5], "strain_along_the_normal_percent": 0.0}, "Ru": {"crystal": "hcp", "surface_cells": 10, "principal_strains_in_the_plane_percent": [3.2, -3.0], "height_from_its_lowest_atom_to_its_highest_A": 6.66, "mean_and_largest_distance_of_an_atom_from_its_crystal's_site_A": [0.08, 0.15], "least_angle_between_its_closest_rows_and_those_of_the_crystal_below_deg": 0}, "upper IrAl": {"crystal": "CsCl type", "surface_cells": 5, "principal_strains_in_the_plane_percent": [1.6, -1.5], "strain_along_the_normal_percent": 0.0, "least_angle_between_its_closest_rows_and_those_of_the_crystal_below_deg": 0}, "atoms_added_to_the_lower_and_the_upper_lead's_perfect_face": [0, 0]}, "resistance": {"by_method": {"r²SCAN": {"specific_resistance_fOhm_m2": 8.95, "conductance_per_fOhm_m2": 0.08195, "perfect_crystal's_ballistic_conductance_per_fOhm_m2": 0.308, "percent_of_channels_reflected": 73.4, "program's_estimate_of_the_k_sum's_error_in_the_conductance_percent": 0.9}, "PBEsol": {"specific_resistance_fOhm_m2": 7.88, "conductance_per_fOhm_m2": 0.09129, "perfect_crystal's_ballistic_conductance_per_fOhm_m2": 0.326, "percent_of_channels_reflected": 72.0, "change_in_the_resistance_on_every_other_k_point_percent": -2.4}, "LAK": {"specific_resistance_fOhm_m2": 11.3, "conductance_per_fOhm_m2": 0.06727, "perfect_crystal's_ballistic_conductance_per_fOhm_m2": 0.281, "percent_of_channels_reflected": 76.1, "program's_estimate_of_the_k_sum's_error_in_the_conductance_percent": 0.8}, "PBEsol+SOC": {"specific_resistance_fOhm_m2": 11.1, "conductance_per_fOhm_m2": 0.07005, "perfect_crystal's_ballistic_conductance_per_fOhm_m2": 0.311, "percent_of_channels_reflected": 77.5, "change_in_the_resistance_on_every_other_k_point_percent": -0.5}}, "range_across_methods_as_percent_of_their_mean": 35.0, "what_it_adds_to_a_via_of_10_by_10_nm_in_r²SCAN_ohm": 89.5}, "adhesion": {"Ru | upper IrAl": {"work_of_adhesion_J_m2": {"r²SCAN": 4.13, "PBEsol": 4.4, "RPBE": 3.44}, "work_functions_of_the_parted_faces_in_r²SCAN_eV": {"lower half": 5.0, "upper half": 5.11}}}, "with_copper_for_comparison": {"Cu(111) | 4 atomic planes of Ru(0001) | Cu(111)": {"specific_resistance_fOhm_m2": {"r²SCAN": 1.09, "PBEsol": 1.11, "LAK": 1.06}, "work_of_adhesion_J_m2": {"r²SCAN": 3.29, "PBEsol": 3.53, "RPBE": 2.54}}}, "bonds_and_charges_in_r²SCAN": {"lower IrAl | Ru": {"spacing_of_the_two_first_layers_A": 2.27, "their_ranges_of_heights_A": [0.16, 0.26], "pairs_of_the_two_materials": {"Al-Ru": {"shortest_A": 2.56, "within_3.19_A": {"per_nm2": 23.7, "mean_A": 2.75}}, "Ir-Ru": {"shortest_A": 2.67, "within_3.43_A": {"per_nm2": 25.2, "mean_A": 2.86}}}, "atoms_at_the_interface": {"lower IrAl": {"Al": {"atoms": 5, "mean_bader_charge_e": 2.21}, "Ir": {"atoms": 5, "mean_bader_charge_e": -2.03}}, "Ru": {"Ru": {"atoms": 10, "mean_bader_charge_e": -0.19}}}}, "Ru | upper IrAl": {"spacing_of_the_two_first_layers_A": 2.27, "their_ranges_of_heights_A": [0.26, 0.16], "pairs_of_the_two_materials": {"Ru-Al": {"shortest_A": 2.56, "within_3.19_A": {"per_nm2": 23.7, "mean_A": 2.75}}, "Ru-Ir": {"shortest_A": 2.67, "within_3.43_A": {"per_nm2": 25.2, "mean_A": 2.86}}}, "atoms_at_the_interface": {"Ru": {"Ru": {"atoms": 10, "mean_bader_charge_e": -0.19}}, "upper IrAl": {"Ir": {"atoms": 5, "mean_bader_charge_e": -2.03}, "Al": {"atoms": 5, "mean_bader_charge_e": 2.21}}}}, "the leads' deeper relaxed planes": {"lower IrAl": {"Al": {"atoms": 10, "mean_bader_charge_e": 2.33}, "Ir": {"atoms": 10, "mean_bader_charge_e": -2.24}}, "upper IrAl": {"Ir": {"atoms": 10, "mean_bader_charge_e": -2.24}, "Al": {"atoms": 10, "mean_bader_charge_e": 2.33}}}, "net_bader_charge_e_per_nm2": {"lower IrAl": 2.6, "Ru": -5.2, "upper IrAl": 2.6}}, "structure": {"about": "The relaxed slab. Its first 20 atoms and its next 20 are perfect crystal, which the lower and the upper lead continue.", "cell_A": [[5.2596, 0.0, 0.0], [1.603, 12.051, 0.0], [0.0, 0.0, 41.0]], "atoms_A": [["Al", 2.54, 7.231, 8.616], ["Al", 6.016, 9.641, 8.616], ["Al", 2.63, 0.0, 8.616], ["Al", 0.847, 2.41, 8.616], ["Al", 4.323, 4.82, 8.616], ["Ir", 5.169, 7.231, 8.616], ["Ir", 3.386, 9.641, 8.616], ["Ir", 0.0, 0.0, 8.616], ["Ir", 3.476, 2.41, 8.616], ["Ir", 1.693, 4.82, 8.616], ["Al", 0.801, 6.025, 6.5], ["Al", 4.278, 8.436, 6.5], ["Al", 2.495, 10.846, 6.5], ["Al", 4.368, 1.205, 6.5], ["Al", 2.585, 3.615, 6.5], ["Ir", 3.431, 6.025, 6.5], ["Ir", 1.648, 8.436, 6.5], ["Ir", 5.124, 10.846, 6.5], ["Ir", 1.738, 1.205, 6.5], ["Ir", 5.215, 3.615, 6.5], ["Ir", 1.38, 1.485, 32.158], ["Ir", 4.766, 11.126, 32.158], ["Ir", 1.289, 8.715, 32.158], ["Ir", 3.073, 6.305, 32.158], ["Ir", 4.856, 3.895, 32.158], ["Al", 4.009, 1.485, 32.158], ["Al", 2.136, 11.126, 32.158], ["Al", 3.919, 8.715, 32.158], ["Al", 5.702, 6.305, 32.158], ["Al", 2.226, 3.895, 32.158], ["Ir", 4.901, 0.28, 34.274], ["Ir", 3.028, 9.921, 34.274], ["Ir", 4.811, 7.51, 34.274], ["Ir", 1.334, 5.1, 34.274], ["Ir", 3.118, 2.69, 34.274], ["Al", 2.271, 0.28, 34.274], ["Al", 5.657, 9.921, 34.274], ["Al", 2.181, 7.51, 34.274], ["Al", 3.964, 5.1, 34.274], ["Al", 0.488, 2.69, 34.274], ["Al", 2.502, 10.864, 15.047], ["Al", 4.415, 1.191, 14.963], ["Al", 2.558, 3.617, 14.981], ["Al", 0.803, 6.007, 15.032], ["Al", 4.248, 8.447, 15.046], ["Ir", 5.128, 10.901, 14.912], ["Ir", 1.779, 1.225, 14.898], ["Ir", 5.194, 3.563, 14.885], ["Ir", 3.435, 5.98, 14.919], ["Ir", 1.623, 8.461, 14.936], ["Al", 6.006, 9.638, 12.873], ["Al", 2.634, -0.005, 12.83], ["Al", 0.855, 2.408, 12.819], ["Al", 4.322, 4.826, 12.844], ["Al", 2.53, 7.236, 12.895], ["Ir", 3.381, 9.646, 12.836], ["Ir", 0.013, 0.001, 12.806], ["Ir", 3.479, 2.407, 12.783], ["Ir", 1.685, 4.818, 12.812], ["Ir", 5.161, 7.23, 12.839], ["Al", 4.276, 8.434, 10.734], ["Al", 2.5, 10.837, 10.717], ["Al", 4.373, 1.202, 10.707], ["Al", 2.581, 3.62, 10.71], ["Al", 6.053, 6.033, 10.725], ["Ir", 1.647, 8.435, 10.736], ["Ir", 5.13, 10.841, 10.727], ["Ir", 1.741, 1.202, 10.713], ["Ir", 5.213, 3.618, 10.716], ["Ir", 3.423, 6.03, 10.731], ["Ru", 3.582, 2.402, 17.056], ["Ru", 0.934, 2.397, 17.208], ["Ru", 3.853, 11.973, 17.227], ["Ru", 6.461, 11.95, 17.181], ["Ru", 2.485, 9.523, 17.303], ["Ru", 5.143, 9.602, 17.268], ["Ru", 1.104, 7.253, 17.318], ["Ru", 3.726, 7.167, 17.316], ["Ru", 4.937, 4.815, 17.227], ["Ru", 2.338, 4.899, 17.234], ["Ru", 2.274, 1.518, 19.273], ["Ru", 4.904, 1.543, 19.25], ["Ru", 2.539, 11.189, 19.321], ["Ru", 5.164, 11.166, 19.342], ["Ru", 1.175, 8.781, 19.413], ["Ru", 3.817, 8.792, 19.387], ["Ru", 5.044, 6.369, 19.372], ["Ru", 2.412, 6.379, 19.376], ["Ru", 3.647, 3.946, 19.277], ["Ru", 1.014, 3.928, 19.297], ["Ru", 3.61, 2.342, 21.361], ["Ru", 0.968, 2.332, 21.386], ["Ru", 3.848, 11.985, 21.449], ["Ru", 6.484, 12.009, 21.428], ["Ru", 2.51, 9.606, 21.5], ["Ru", 5.14, 9.581, 21.523], ["Ru", 1.138, 7.178, 21.501], ["Ru", 3.771, 7.197, 21.481], ["Ru", 5.003, 4.757, 21.405], ["Ru", 2.375, 4.746, 21.402], ["Ru", 2.299, 1.599, 23.468], ["Ru", 4.902, 1.52, 23.504], ["Ru", 2.534, 11.201, 23.547], ["Ru", 5.187, 11.229, 23.585], ["Ru", 1.201, 8.725, 23.72], ["Ru", 3.849, 8.734, 23.566], ["Ru", 5.109, 6.307, 23.549], ["Ru", 2.448, 6.225, 23.547], ["Ru", 3.684, 3.868, 23.457], ["Ru", 1.062, 3.955, 23.461], ["Ir", 1.328, 5.147, 25.857], ["Ir", 3.139, 2.666, 25.839], ["Ir", 4.897, 0.223, 25.861], ["Ir", 2.983, 9.896, 25.877], ["Ir", 4.83, 7.56, 25.889], ["Al", 3.96, 5.118, 25.743], ["Al", 0.515, 2.679, 25.73], ["Al", 2.264, 0.26, 25.726], ["Al", 5.606, 9.934, 25.808], ["Al", 2.205, 7.507, 25.797], ["Ir", 4.862, 3.895, 27.936], ["Ir", 1.384, 1.479, 27.937], ["Ir", 4.751, 11.124, 27.967], ["Ir", 1.284, 8.718, 27.992], ["Ir", 3.078, 6.307, 27.963], ["Al", 2.233, 3.889, 27.88], ["Al", 4.018, 1.486, 27.899], ["Al", 2.13, 11.13, 27.943], ["Al", 3.909, 8.717, 27.956], ["Al", 5.702, 6.299, 27.932], ["Ir", 3.118, 2.69, 30.038], ["Ir", 4.895, 0.284, 30.046], ["Ir", 3.024, 9.924, 30.061], ["Ir", 4.811, 7.507, 30.059], ["Ir", 1.342, 5.096, 30.044], ["Al", 0.49, 2.691, 30.04], ["Al", 2.265, 0.288, 30.056], ["Al", 5.652, 9.924, 30.067], ["Al", 2.183, 7.505, 30.065], ["Al", 3.971, 5.092, 30.05]]}, "run_times": ["r²SCAN relaxation of a bulk crystal, in our DFT code (2 atoms): 9 s on 16 vCPUs (AMD EPYC).", "r²SCAN relaxation of a bulk crystal, in our DFT code (2 atoms): 9 s on 8 vCPUs (AMD EPYC).", "r²SCAN relaxation of the bulk crystals on their common plane lattice, in our DFT code (2 atoms): 58 s on 16 vCPUs (AMD EPYC 9R45).", "search for the stack's forms with the learned potentials PET-MAD-XS and PET-MAD, 2 runs (140 atoms): 570 to 585 s each on 16 vCPUs (AMD EPYC).", "r²SCAN relaxation of the stack, in our DFT code, 3 runs (140 atoms): 763 to 1,009 s each on 32 vCPUs (Intel Xeon).", "r²SCAN single point, in our DFT code (140 atoms): 2,628 s on 32 vCPUs (Intel Xeon).", "r²SCAN relaxation of one of the parted halves, in our DFT code, 2 runs (50 to 90 atoms): 206 to 641 s each on 16 vCPUs (AMD EPYC, Intel Xeon).", "r²SCAN single point, in our DFT code, in which at least one calculation stopped for want of memory: 804 s on 16 vCPUs (Intel Xeon).", "r²SCAN single point, in our DFT code (90 atoms): 59 s on one H100.", "PBEsol relaxation of a bulk crystal, in our DFT code (2 atoms): 21 s on 16 vCPUs (Intel Xeon).", "PBEsol single point, in our DFT code, in which at least one calculation stopped for want of memory: 183 s on 16 vCPUs (AMD EPYC).", "PBEsol single point, in our DFT code, 2 runs (90 to 140 atoms): 33 to 49 s each on one H100.", "RPBE relaxation of a bulk crystal, in our DFT code (2 atoms): 15 s on 16 vCPUs (AMD EPYC).", "RPBE single point, in our DFT code, in which at least one calculation stopped for want of memory: 196 s on 16 vCPUs (Intel Xeon).", "RPBE single point, in our DFT code (90 atoms): 49 s on one H100.", "r²SCAN single point, in our DFT code (50 atoms): 540 s on 16 vCPUs (AMD EPYC).", "PBEsol single point, in our DFT code (50 atoms): 356 s on 16 vCPUs (Intel Xeon).", "RPBE single point, in our DFT code (50 atoms): 461 s on 16 vCPUs (Intel Xeon).", "RPBE single point, in our DFT code (140 atoms): 990 s on 32 vCPUs (AMD EPYC).", "r²SCAN transmission in our DFT code, 2 runs (240 atoms): 136 to 1,256 s each on one H100.", "PBEsol transmission in our DFT code (240 atoms): 88 s on one H100.", "LAK transmission in our DFT code, 2 runs (240 atoms): 152 to 1,994 s each on one H100.", "PBEsol+SOC transmission in our DFT code (240 atoms): 413 s on one H100."]}